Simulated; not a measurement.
{"formula": "Ca2Pt5Si2", "space_group": "P4/mmm", "property": "Bader charges", "method": {"name": "r²SCAN, with Bader's analysis of the density", "program": "our DFT code", "known_error": "In our tests on over 100 crystals, our DFT code's and VASP's mean charges of an element differed by 0.01 e in the median, and by about 0.3 e at most, in perchlorates, where our DFT code's match a calculation with all the electrons."}, "notes": ["Sites are numbered by element in the order of the structure's list, and are given only where an element's atoms differ by 0.05 e or more.", "A Bader charge is not an oxidation state: in a salt it's usually smaller, and in an alloy it also counts how the atoms share the space.", "Our own script averages the atoms' charges, and gives any maximum of the density on a bond between two like atoms of a non-metal or metalloid to those atoms.", "Electrons between the atoms, as in an electride, count as an atom's unless the density has a maximum there.", "The values leave out spin–orbit coupling."], "structure": {"cell": {"a": 4.129, "c": 9.022}, "sites": [["Ca", "1a", 0, 0, 0], ["Ca", "1b", 0, 0, 0.5], ["Pt", "1c", 0.5, 0.5, 0], ["Pt", "4i", 0, 0.5, 0.2349], ["Si", "2h", 0.5, 0.5, 0.3644]], "relaxed_in": "r²SCAN", "starting_structure": "a calculated one from the Alexandria database"}, "values": {"mean_charges_e": {"Ca": 1.41, "Pt": -0.97, "Si": 1.03}, "charges_of_unlike_sites_e": {"Ca1": 1.37, "Ca2": 1.46, "Pt1": -0.63, "Pt2": -1.06}, "mean_basin_volumes_Å3": {"Ca": 11.6, "Pt": 21.4, "Si": 11.9}}, "ground_state": {"method": "r²SCAN", "program": "our DFT code", "energy_above_hull_meV_per_atom": 77, "magnetic_order": "none"}, "run_times": {"this_property": ["Our DFT code, r²SCAN single point with Bader charges (9 atoms, 576 k-points): 39 s on 4 vCPUs (AMD EPYC)."]}}